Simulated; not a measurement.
{"formula": "VPt2", "space_group": "Immm", "property": "Raman spectrum", "method": {"name": "harmonic modes at Γ, from force constants by displacements in r²SCAN", "program": "The DFT code, with our own scripts for the modes and their symmetries", "known_error": "In our tests on 8 metals, half of 23 measured Raman lines were met within 2.1%, but three were 13 to 15% off."}, "notes": ["The lines' areas aren't calculated.", "The magnetic order has less symmetry than the atoms, and the modes are averaged over its domains, so any splitting that it causes is left out.", "Scattering by magnons is left out.", "The k-points can move a metal's low modes far: in our tests a denser mesh raised one by half in one metal, and made a large imaginary one real in another.", "The values leave out spin–orbit coupling."], "caution": "Some of these results are doubtful; see the notes after them.", "structure": {"cell": {"a": 2.728, "b": 3.827, "c": 8.36}, "sites": [["V", "2a", 0, 0, 0], ["Pt", "4i", 0, 0, 0.3382]], "relaxed_in": "r²SCAN", "starting_structure": "a measured one from the Crystallography Open Database"}, "values": {"lines_allowed_by_symmetry": 3, "strongest_line_cm-1": null, "strongest_line_percent_of_area": null, "strongest_line_efficiency_1e-9_per_cm_per_sr": null, "total_efficiency_1e-9_per_cm_per_sr": null, "lines": [{"frequency_cm-1": 103, "symmetry": "B2g", "kinetic_energy_and_motion": "Pt 100%"}, {"frequency_cm-1": 146, "symmetry": "B3g", "kinetic_energy_and_motion": "Pt 100%"}, {"frequency_cm-1": 176, "symmetry": "Ag", "kinetic_energy_and_motion": "Pt 100%"}], "optical_modes_by_where_symmetry_allows_them": {"Raman": "Ag + B2g + B3g", "infrared": "B1u + B2u + B3u"}}, "ground_state": {"method": "r²SCAN", "program": "dft", "energy_above_hull_meV_per_atom": 0, "magnetic_order": "antiferromagnetic"}, "notes_on_the_results": {"notes": ["In r²SCAN the crystal has no gap, so any laser would be in resonance.", "A separate calculation of its harmonic spectrum, by frozen waves, found no imaginary mode at its own wavevectors.", "The remaining notes are on the crystal's structure and ground state.", "Only some starts reach its moments, and DFT often gives such a metal moments that the real one lacks, so this one's may not be real."]}, "run_times": {"this_property": ["r²SCAN finite-difference Γ-point phonons with their ground state (6 atoms, 972 k-points, spin-polarised): 6.7 min on 16 vCPUs (AMD EPYC)."]}}